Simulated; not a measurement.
{"formula": "K2BaZn3F12", "space_group": "R-3m", "property": "orbital make-up of the electronic states", "method": {"name": "r²SCAN, with Löwdin's projections of the states", "program": "our DFT code", "known_error": "In our tests on 61 crystals, our DFT code and VASP agreed within 0.05 eV on a centre and 1 point on a share nine times in ten, but another choice of orbitals often changes a share by 10 to 60% of itself, and typically moves a centre by 0.1 eV, or by 0.3 for an early metal's d and 0.7 for a metal's p."}, "notes": ["Our DFT code projects the states on free atoms' orbitals, made orthogonal by Löwdin's method, and our own script averages over energy, so counts and shares are approximate.", "A shell's centre is the mean energy of the middle 80% of its filled states, over all its element's atoms, and its marks are the means around their 10% and 90% points. Its count includes its share of the bonds, so a formally empty shell has one too.", "What a shell has below the lowest energy that is counted, as in the 2s bands of N, O and F, is left out, so its count can be short.", "In our tests against measurement (in arXiv:1505.05245 and arXiv:2007.11150), r²SCAN put the d states of Zn and Cd 1.6 to 3.2 eV too high.", "Energies are from the Fermi level, and states are counted down to −12 eV, or −17 for K 3p, Ba 5p and Zn 3d. A shell may have gaps between its marks, so its centre is a mean and needn't be a level. Weight in a distant band can pull a mark far out, and the centre too.", "Densities of states are of both spins, and are converged to about 5%, except beside narrow peaks and in dips. Those at the Fermi level are averaged over about 0.1 eV, so beside a steep edge they take in its tail.", "The empty d shell of K isn't projected on, though those of Ca, Sr and Ba are. So the other atoms' figures take in part of that weight, and can read up to about a fifth higher than they would beside one of those three.", "The rest of the states lies in shells that aren't named, such as most elements' outer s, or in no orbital, as between the atoms. Most metals' empty p shells aren't projected on, so their neighbours' counts and shares take in part of that weight.", "The empty d shell of Ba is projected on for the shares, and not for the counts.", "The d shell of Ba is wide enough to take in part of the neighbours' states, so its weight at the Fermi level can be too high.", "These states are calculated without spin–orbit coupling, which would split Ba 5p.", "The remaining notes are on the crystal's structure and ground state.", "Without a U, r²SCAN can turn an insulating oxide or halide with moments into a metal.", "r²SCAN can give a metal moments that are too large, or that the real one lacks, and can choose the wrong order."], "caution": "The crystal's structure or ground state is in some doubt; see the notes after the results.", "structure": {"cell": {"a": 7.492, "c": 16.746}, "sites": [["K", "6c", 0, 0, 0.388], ["Ba", "3a", 0, 0, 0], ["Zn", "9d", 0.5, 0, 0.5], ["F", "18h", 0.1275, 0.8725, 0.1418], ["F", "18h", 0.1389, 0.8611, 0.7239]], "relaxed_in": "r²SCAN", "starting_structure": "a calculated one from the Alexandria database"}, "values": {"filled_shells": {"K 3p": {"electrons_per_atom": 6.0, "centre_eV": -10.4, "lower_mark_eV": -10.5, "upper_mark_eV": -10.3}, "Ba 5p": {"electrons_per_atom": 5.9, "centre_eV": -9.0, "lower_mark_eV": -9.1, "upper_mark_eV": -7.5}, "Zn 3d": {"electrons_per_atom": 9.7, "centre_eV": -4.38, "lower_mark_eV": -5.5, "upper_mark_eV": -1.6}, "F 2p": {"electrons_per_atom": 5.7, "centre_eV": -2.15, "lower_mark_eV": -4.8, "upper_mark_eV": -0.9}}, "states_at_the_fermi_level_per_eV_per_atom": 0.2, "mean_states_per_eV_per_atom_in_ranges_from_the_fermi_level": {"−1.5 to 0 eV": 0.93, "−0.3 to 0 eV": 0.19, "0 to 0.3 eV": 0.35, "0 to 1.5 eV": 0.074}, "shares_at_the_fermi_level_percent": {"F 2p": 69, "Zn 3d": 29, "the rest": 2}, "states_at_the_fermi_level_per_eV_per_atom_of_its_element": {"Ba 5d": 0.006, "Zn 3d": 0.36, "F 2p": 0.21}}, "ground_state": {"method": "r²SCAN", "program": "our DFT code", "energy_above_hull_meV_per_atom": 32, "magnetic_order": "ferromagnetic", "kind_of_order_is_decided_in_this_method": false}, "notes_on_the_results": {"notes": ["Within 1.5 eV of the Fermi level the density of states, per eV and atom and averaged over about 0.1 eV, is highest (1.79) at −1.40 eV. It stays above half of that from −2.18 to −0.88 eV, which reaches beyond those 1.5 eV. Within 1.5 eV of the Fermi level it is lowest (0.000) at the upper end of that range.", "The remaining notes are on the crystal's structure and ground state.", "The magnetic order is undecided, since the lowest states are too close to rank with confidence."]}, "run_times": {"this_property": ["Our DFT code, r²SCAN single point with density of states, 2 runs (18 atoms, 6×6×6 k-mesh, 11×11×11 k-mesh for the density of states, spin-polarised): 60 to 75 s each on 16 vCPUs.", "Of these, the runs added for the analysis of the shells (methods run: r²SCAN) used 16 vCPU-minutes.", "Of these, the runs added for the analysis of the Fermi level (methods run: r²SCAN) used 20 vCPU-minutes.", "A calculation may also rest on runs that weren't added for it."]}}